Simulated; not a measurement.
{"formula": "Cs2V3O8", "space_group": "P4bm", "property": "band gap", "method": {"name": "HSE06, without phonons or spin–orbit coupling", "program": "dft", "known_error": "In our tests on seven magnetic oxides of Ti or V, HSE06's gap was 0.9 to 2.2 eV wider than the measured one."}, "notes": ["Excitations within a partly filled d shell can absorb light far below this gap.", "The remaining notes are on the crystal's structure and ground state.", "r²SCAN+U can choose the wrong magnetic order, or give one to a crystal that really has none.", "A U can give moments to a compound with one d electron that really has none, as it does the metal SrVO₃, and VO₂, whose ions really pair."], "caution": "The crystal's structure or ground state is in some doubt; see the notes after the results.", "structure": {"cell": {"a": 8.92, "c": 6.088}, "sites": [["Cs", "4c", 0.171, 0.671, 0], ["V", "2a", 0, 0, 0.4744], ["V", "4c", 0.3667, 0.8667, 0.4772], ["O", "2a", 0, 0, 0.7376], ["O", "2b", 0.5, 0, 0.3704], ["O", "4c", 0.3709, 0.8709, 0.745], ["O", "8d", 0.0839, 0.1933, 0.3786]], "relaxed_in": "r²SCAN+U (U = 1 eV on V)", "starting_structure": "a measured one from the Crystallography Open Database"}, "values": {"band_gap_eV": 3.08, "gap_type": "direct", "valence_top_at": "Γ", "conduction_bottom_at": "Γ", "least_direct_gap_eV": 3.08, "sizes_of_the_largest_moments_within_atomic_spheres_μB": {"V": 0.68}}, "ground_state": {"method": "r²SCAN+U", "program": "dft", "energy_above_hull_meV_per_atom": 0, "band_gap_eV": 1.77, "magnetic_order": "ferromagnetic", "kind_of_order_is_decided_in_this_method": false}, "notes_on_the_results": {"notes": ["Both edges belong to the majority spin.", "The remaining notes are on the crystal's structure and ground state.", "The magnetic order is undecided, since the lowest states are too close to rank with confidence."]}, "run_times": {"this_property": ["HSE06 single point (26 atoms, 16 k-points, spin-polarised): 45 s on 16 vCPUs (AMD EPYC)."]}}